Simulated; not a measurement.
{"formula": "Rb2AgTaS4", "space_group": "Fddd", "property": "Seebeck coefficient against doping and temperature", "of": {"carriers": "holes"}, "method": {"name": "Boltzmann equation at a constant relaxation time, on HSE06's bands with spin–orbit coupling, as our own script fitted them to its levels and r²SCAN's", "program": "The DFT code and BoltzTraP2 26.3.1", "known_error": "In our only tests with gaps over 1 eV in r²SCAN, on three oxides and TiCoSb, whose gaps reach 2.2 eV, it fell short of all 14 measured coefficients, typically by a third. Our checks add no k-points between the lines that a note describes, so a value can occasionally be off by several times what they show, above all where many bands cross near an edge, as in a supercell."}, "notes": ["Each mass is that of one parabolic band with as many holes and the same conductivity or Seebeck coefficient.", "While one sign of carrier conducts, the coefficient depends on how the relaxation time changes with energy, and not on its length. The second set of values has scattering in proportion to the density of states, which in doped crystals missed measurements by more, nearly always falling short, and sometimes had the wrong sign.", "Doping only moves the Fermi level in the static crystal's bands, which is crude at 10²¹ per cm³. Phonon drag and polarons are left out, and whether the crystal can be so doped or so heated isn't calculated.", "The remaining notes are on the crystal's structure and ground state.", "r²SCAN+rVV10 puts Cu's and Ag's filled d levels too high, so such a compound's gap is typically 0.6 to 1.1 eV too narrow, and can close."], "caution": "Some of these results are doubtful; see the notes after them.", "structure": {"origin_choice": 2, "cell": {"a": 5.923, "b": 13.451, "c": 23.282}, "sites": [["Rb", "16g", 0.125, 0.125, 0.4443], ["Ag", "8a", 0.125, 0.125, 0.125], ["Ta", "8b", 0.125, 0.125, 0.625], ["S", "32h", 0.09, 0.274, 0.9322]], "relaxed_in": "r²SCAN+rVV10", "starting_structure": "a measured one from the Crystallography Open Database"}, "values": {"net_doping_per_cm3": [1e+18, 1e+19, 1e+20, 1e+21], "seebeck_coefficient_microvolt_per_K": {"300 K": [631, 433, 241, 89], "600 K": [725, 527, 331, 150], "900 K": [773, 575, 378, 187]}, "seebeck_coefficient_with_scattering_by_density_of_states_microvolt_per_K": {"300 K": [571, 374, 183, 54], "600 K": [670, 472, 277, 111], "900 K": [727, 529, 332, 150]}, "seebeck_coefficient_by_axis_microvolt_per_K": {"a": {"300 K": [645, 447, 256, 103], "600 K": [741, 543, 346, 161], "900 K": [786, 587, 390, 196]}, "b": {"300 K": [607, 409, 213, 35], "600 K": [678, 480, 283, 100], "900 K": [723, 525, 327, 138]}, "c": {"300 K": [592, 394, 200, 37], "600 K": [666, 468, 271, 86], "900 K": [711, 513, 315, 125]}}, "conductivity_over_relaxation_time_1e18_per_ohm_m_s": {"300 K": [0.017, 0.17, 1.7, 13], "600 K": [0.014, 0.14, 1.4, 12], "900 K": [0.012, 0.12, 1.2, 11]}, "conductivity_over_relaxation_time_by_axis_1e18_per_ohm_m_s": {"a": {"300 K": [0.034, 0.34, 3.4, 32], "600 K": [0.032, 0.32, 3.1, 30], "900 K": [0.029, 0.29, 2.9, 28]}, "b": {"300 K": [0.012, 0.12, 1.2, 6.1], "600 K": [0.0075, 0.074, 0.71, 4.8], "900 K": [0.0051, 0.051, 0.49, 3.8]}, "c": {"300 K": [0.005, 0.049, 0.45, 2.1], "600 K": [0.0027, 0.027, 0.25, 1.6], "900 K": [0.0017, 0.017, 0.17, 1.2]}}, "fermi_level_below_the_valence_band_top_eV": {"300 K": [-0.13, -0.07, 0.0, 0.1], "600 K": [-0.31, -0.19, -0.07, 0.08], "900 K": [-0.52, -0.34, -0.16, 0.04]}, "conductivity_mass_in_electron_masses": {"300 K": [1.6, 1.6, 1.7, 2.1], "600 K": [2.0, 2.0, 2.1, 2.3], "900 K": [2.4, 2.4, 2.4, 2.6]}, "seebeck_mass_in_electron_masses": {"300 K": [2.9, 2.9, 2.9, 3.1], "600 K": [3.0, 3.0, 3.0, 3.0], "900 K": [2.9, 2.9, 2.9, 2.8]}, "highest_power_factor_over_relaxation_time_1e10_W_per_m_K2_s": {"300 K": 12, "600 K": 27, "900 K": 38}, "doping_at_that_power_factor_per_cm3": {"300 K": 4e+20, "600 K": 9e+20, "900 K": 1e+21}, "seebeck_coefficient_at_that_power_factor_microvolt_per_K": {"300 K": 148, "600 K": 160, "900 K": 187}, "gap_of_these_bands_eV": 3.48}, "ground_state": {"method": "r²SCAN+rVV10", "program": "dft", "energy_above_hull_meV_per_atom": 0, "magnetic_order": "none"}, "notes_on_the_results": {"notes": ["The bands are r²SCAN's, corrected by a fit to HSE06's own levels at 36 k-points. Near the edges the fit misses a point that is left out of it by about 3 meV, on average.", "The bands have a gap of 3.48 eV, against a gap of 2.81 eV in r²SCAN with spin–orbit coupling.", "Within 0.3 eV of their top, the valence bands have maxima at a point near k = (0.5, 0, 0) (2 valleys), at a point near k = (0.53, 0, 1) (2 valleys, 0.07 eV lower), at the zone-boundary point k = (0.5, 0.5, 0.5) (2 valleys, 0.17 eV lower) and at the zone-boundary point k = (0.5, 0.5, 0.5) (2 valleys, 0.28 eV lower). Here k is in the reciprocal axes of the conventional cell. Valleys with a barrier of under 15 meV between them count as one. Where two bands cross, the interpolation can make the crossing look like a valley.", "The sums count the calculated bands' states within 1.2 eV of the band edges, with BoltzTraP2's limit on the Fermi function's argument (fd._FD_XMAX) set to 60. For the second set, our script finds the mean squared velocity at each energy in bins of 0.005 meV, on up to eight randomly shifted k-meshes.", "BoltzTraP2 interpolated the bands from 482 k-points that symmetry leaves distinct, and misses further points near the edges by about 1 meV. The crystal's lattice planes lie up to 11.6 Å apart, so each k-point near a band edge was put on a line of 16 across the zone, at right angles to those planes. As a check, the sums were repeated with lines of half as many, and with a Fourier series that is smoother from one line to the next, each time with other random shifts. That changes the given tables of Seebeck coefficients and conductivities by 4% or less, with a coefficient's size taken as at least 86 μV/K and at most 500.", "The values without an axis are for grains of all orientations side by side. It can conduct under 5% as well along c as it does at best, so the coefficient there is of little use.", "The highest power factor is sought among the dopings of 10¹⁷ to 10²¹ per cm³ that give the coefficient the carriers' own sign, and leave the Fermi level within 0.5 eV of the gap. At 900 K it is still rising at one of those limits."]}, "run_times": {"this_property": ["r²SCAN single point, 2 runs (16 atoms): 15 s (20 k-points) and 28 s (120 k-points) on 4 vCPUs (AMD EPYC).", "r²SCAN single point with band energies, 3 runs (16 atoms, 20 k-points): from 8 s (bands at 46 k-points) to 14 s (bands at 36 k-points) on 16 vCPUs, summing to 33 s.", "r²SCAN+SOC single point with band energies, 6 runs (16 atoms, 20 k-points): from 10 s (bands at 4 k-points) to 60 s (bands at 51 k-points) on 16 vCPUs (AMD EPYC), summing to 2.7 min.", "Gaussian-process model of a hybrid's correction to the bands, 3 runs: 1 to 2 s each on 4 vCPUs (AMD EPYC), summing to 4 s.", "HSE06+SOC single point with band energies, 3 runs (16 atoms, 12 k-points, light settings): from 85 s (bands at 9 k-points) to 1.9 min (bands at 12 k-points) on 32 vCPUs (AMD EPYC), summing to 4.9 min.", "r²SCAN+SOC single point with band energies, 4 runs (16 atoms, 20 k-points): from 68 s (bands at 94 k-points) to 2.7 min (bands at 95 k-points) on 16 vCPUs (Intel Xeon), summing to 8.3 min.", "BoltzTraP2, band interpolation and Boltzmann transport, 3 runs (16 atoms, 18 bands): from 13 s (267 irreducible k-points) to 25 s (482 irreducible k-points) on 4 vCPUs (Intel Xeon), summing to 61 s.", "BoltzTraP2, band interpolation and search for valleys (16 atoms, 18 bands, 110 irreducible k-points): 4 s on 4 vCPUs (Intel Xeon).", "Together these used 5.8 vCPU-hours."]}}